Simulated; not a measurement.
{"property": "formation energy and charge levels of a defect in a 2D semiconductor or insulator", "host": "monolayer ZrSe₂ (1T)", "formula": "ZrSe2", "defect": "Se on a site of Zr", "symbol": "Se_Zr", "series": ["Atoms on a site of Zr, in monolayer ZrSe₂, with what is put in changing", "Monolayers with Se on the site of a cation, with the host changing"], "method": "Plane-wave PAW DFT in our DFT code, on a free-standing monolayer that repeats only in its plane, with no symmetry and no vibrations. r²SCAN+rVV10 made 78 rough relaxations in a cell of 36 sites at one k-point, from different sites, remade bonds, random moves and net spins, and from the lowest neutral shapes among 120 relaxations in the learned potential PET-MAD and in another. r²SCAN+rVV10 relaxed the lowest few at each charge in the main cell of 108 sites at Γ, and HSE06, which has no dispersion here, relaxed the lowest few of those, and each charge's shape at the next. r²SCAN+rVV10 also tried HSE06's lowest. rev-vdW-DF2 relaxed only r²SCAN+rVV10's lowest, or failing that HSE06's. Each of these three functionals has its own lattice, which is held. Forces were brought under 0.025 eV/Å. The charges from −2 to +2 were tried. The screened hybrid is a single point on HSE06's structure. It is r²SCAN with a share of exact exchange that follows the sheet's calculated screening, from 7% at short range to 100% at long range. Spin–orbit coupling is only in the values that name it, which are single points with any moment along the normal. Each listed charge's lowest state in the main cell was tested by our DFT code's search for lower electronic states. A charged cell is corrected to a lone defect by our own form of the dielectric-slab correction (after Komsa and others, Phys. Rev. X 4, 031044), with r²SCAN+rVV10's static polarisabilities and the far atoms' potentials. VASP 6.6.1 repeated r²SCAN+rVV10's structures as single points.", "lab_check_and_known_error": "This kind missed its lab check for levels, sites and ionisation energies, and passed it for the type of doping. The levels were measured by tunnelling in Mo and W dichalcogenides on substrates, while these sheets are free, and are themselves uncertain by 0.1 to 0.35 eV. With spin–orbit shifts added, HSE06's one-electron levels missed 21 measured depths by 0.30 eV on average (14% of the gap, against a mark of 10%), mostly by being shallower, and ordered 87% of clearly different pairs rightly. Its charge transition levels missed 12 by 0.29 eV (15%), the screened hybrid's by 0.27 (14%), and both ordered only 55% rightly. HSE06 had the measured type of doping in 24 of 26 cases, and the site, shape or spin in 10 of 14, some of them measured on thicker crystals, and two hosts' ionisation energies missed by 3% on average. Before doubtful measurements were set aside those were 25 of 29, 10 of 15 and, for three hosts, 6%. No formation energy was checked against a measurement. In r²SCAN+rVV10, and mostly in Mo and W dichalcogenides, a cell about twice as large moved formation energies and levels by 0.02 eV on average (under 1% of the mean energy or gap), though a shallow carrier's can move by 0.2. In that functional VASP repeated 49 formation energies to 0.02 eV on average (0.7% of their mean size), and 99 levels to under 0.01 eV (0.3% of the gap). In 59 cases from across this kind, a search with three times the starts found an HSE06 state that was over 0.1 eV lower (4% of a typical gap) at 10 of 195 charges, by up to 0.85 eV, though at none in a Mo or W dichalcogenide.", "definitions": "A defect counts as named while its guests stay near their sites and no other atom leaves its own by most of a bond. Other defects of the same atoms, such as swaps, weren't searched in full. Charge transition levels are thermodynamic, between the lowest shapes and spins found at each charge, and include the weakly screened energy of charging a sheet in vacuum. Of the band gaps, only the screened hybrid's and G₀W₀'s have that energy too, so a level just beyond another method's edge (a negative depth) can be inside a free sheet's gap. The screened hybrid's depths can be a few tenths of an eV too large, as its gap is mostly wider than G₀W₀'s and lacks spin–orbit coupling. A substrate or a dielectric would narrow the gap, and make donors and acceptors shallower. A carrier spreads over the cell if its mean weight on the outer half of the atoms is over 60% of that on all. A charge that is only such a carrier isn't counted, and a method that doesn't hold a charge has no value for its levels. A defect that is positive at mid-gap acts as a donor, and one that is negative as an acceptor, while a neutral one may still be a deep trap. There two charges are given where a level lies within 0.1 eV, and a neutral defect's spread carrier counts as given up. The screening length is 2π times the in-plane polarisability. One-electron levels are Kohn–Sham eigenvalues above that method's valence band, aligned by the far atoms with no charge correction. They're among the ten bands on either side of the last filled one, less those that spread over the cell. Without spin or spin–orbit coupling each holds two electrons. HSE06's solid reservoirs have r²SCAN+rVV10's cells, which are scaled to its own minimum unless they hold layers, chains or molecules. In a limit that is rich in one of the host's elements, the monolayer sets the other's, and no further compound is considered. A method in which the monolayer is unstable against its elements has no such limits. Heights count from the bent sheet, and nearest atoms are in Å from the defect's middle, with z along the normal. Moments are Hirshfeld's. A small v is a vacancy.", "notes": ["At the charge +1, HSE06 didn't hold a further hole at the defect."], "host_values": {"lattice_constants_Å": {"HSE06": [3.792], "r²SCAN+rVV10": [3.793], "rev-vdW-DF2": [3.777]}, "bonds_in_HSE06_Å": {"Zr–Se": [2.69]}, "band_gap_eV": {"HSE06": 1.21, "screened hybrid": 1.82, "r²SCAN+rVV10": 0.84, "rev-vdW-DF2": 0.46, "r²SCAN+rVV10 with spin–orbit coupling": 0.69, "G₀W₀ from r²SCAN, on HSE06's structure": 1.74}, "valence_band_from_the_vacuum_eV": {"HSE06": -6.18, "screened hybrid": -6.5, "r²SCAN+rVV10": -5.99, "rev-vdW-DF2": -5.76, "r²SCAN+rVV10 with spin–orbit coupling": -5.83}, "static_screening_length_in_r²SCAN+rVV10_Å": 169.1, "carriers_trapped_by_the_perfect_sheet": {"about": "In the same cells and methods, the sheet with no defect was searched for a pair of holes or of electrons that traps itself, from joined atoms and broken bonds, and in HSE06 for a single carrier, from a few distortions. A positive depth means that they are lower trapped than in the band, and a negative one that the state is metastable. No barrier to trapping was calculated, and none of this was checked against a measurement.", "states": [{"carriers": "two holes", "structure_in_HSE06": "Of the host's atoms, these have drawn together: Se–Se from 3.79 to 2.39 Å. Of the host's atoms, these have drawn apart: Se–Zr from 2.69 to 3.69 Å (×2). The sheet bends by 0.3 Å across the cell.", "transition": "(+2/0)", "above_the_valence_band_eV": {"HSE06": -0.48, "screened hybrid": -0.25, "r²SCAN+rVV10": -0.73}}]}, "formation_energy_eV_per_formula_unit": {"HSE06": -4.71, "r²SCAN+rVV10": -4.49, "rev-vdW-DF2": -3.9}}, "formation_energy_when_neutral_eV": {"caution": "Some of these results are doubtful; see the notes after them.", "from solid Se (P3_121) and hcp Zr": {"HSE06": 5.64, "r²SCAN+rVV10": 5.53, "rev-vdW-DF2": 4.77, "r²SCAN+rVV10 in VASP": 5.53}, "Zr-rich": {"HSE06": 7.99, "r²SCAN+rVV10": 7.77, "rev-vdW-DF2": 6.72}, "Se-rich": {"HSE06": 0.93, "r²SCAN+rVV10": 1.05, "rev-vdW-DF2": 0.88}, "notes_on_the_results": {"caution": ["The defect overlaps its images, so this value depends on the cell's size. In r²SCAN+rVV10 it moves by +0.16 eV from Γ to the zone's boundary."]}}, "charge_with_the_Fermi_level_at_mid_gap": {"HSE06": "0", "screened hybrid": "0", "r²SCAN+rVV10": "0", "rev-vdW-DF2": "0"}, "charges_stable_within_the_gap": {"HSE06": [0], "screened hybrid": [0, -2]}, "charge_transition_levels": [{"transition": "(+2/0)", "from_the_vacuum_eV": {"HSE06": -6.48, "screened hybrid": -6.58, "r²SCAN+rVV10": -6.57, "rev-vdW-DF2": -6.47, "r²SCAN+rVV10 with spin–orbit coupling": -6.56, "r²SCAN+rVV10 in VASP": -6.57}, "above_the_valence_band_eV": {"HSE06": -0.3, "screened hybrid": -0.09, "r²SCAN+rVV10": -0.58, "rev-vdW-DF2": -0.71, "r²SCAN+rVV10 with spin–orbit coupling": -0.73}, "below_the_conduction_band_eV": {"HSE06": 1.51, "screened hybrid": 1.91, "r²SCAN+rVV10": 1.43, "rev-vdW-DF2": 1.16, "r²SCAN+rVV10 with spin–orbit coupling": 1.42}, "notes_on_the_results": {"caution": ["In HSE06 and the screened hybrid the perfect sheet's own level for trapped holes is deeper than this one or within 0.2 eV of it, so in this step the defect holds them little better, if at all."]}}, {"transition": "(0/-1)", "caution": "Some of these results are doubtful; see the notes after them.", "from_the_vacuum_eV": {"HSE06": -4.74, "screened hybrid": -4.82, "r²SCAN+rVV10": -4.77, "r²SCAN+rVV10 with spin–orbit coupling": -4.78, "r²SCAN+rVV10 in VASP": -4.78}, "above_the_valence_band_eV": {"HSE06": 1.44, "screened hybrid": 1.68, "r²SCAN+rVV10": 1.22, "r²SCAN+rVV10 with spin–orbit coupling": 1.06}, "below_the_conduction_band_eV": {"HSE06": -0.24, "screened hybrid": 0.15, "r²SCAN+rVV10": -0.38, "r²SCAN+rVV10 with spin–orbit coupling": -0.37}, "notes_on_the_results": {"caution": ["At the charge -1 the carrier is lower when spread over the cell in HSE06 and r²SCAN+rVV10, where a higher state that holds it is counted. In HSE06 the charge -1 is never the lowest (negative U)."]}}, {"transition": "(-1/-2)", "caution": "Some of these results are doubtful; see the notes after them.", "from_the_vacuum_eV": {"HSE06": -5.05, "screened hybrid": -5.08, "r²SCAN+rVV10": -5.04, "r²SCAN+rVV10 with spin–orbit coupling": -5.03, "r²SCAN+rVV10 in VASP": -5.04}, "above_the_valence_band_eV": {"HSE06": 1.13, "screened hybrid": 1.41, "r²SCAN+rVV10": 0.95, "r²SCAN+rVV10 with spin–orbit coupling": 0.8}, "below_the_conduction_band_eV": {"HSE06": 0.08, "screened hybrid": 0.41, "r²SCAN+rVV10": -0.11, "r²SCAN+rVV10 with spin–orbit coupling": -0.11}, "notes_on_the_results": {"caution": ["At the charge -1 the carrier is lower when spread over the cell in HSE06 and r²SCAN+rVV10, where a higher state that holds it is counted. In HSE06 the charge -1 is never the lowest (negative U)."]}}, {"transition": "(0/-2)", "from_the_vacuum_eV": {"HSE06": -4.89, "screened hybrid": -4.95, "r²SCAN+rVV10": -4.9, "rev-vdW-DF2": -4.94, "r²SCAN+rVV10 with spin–orbit coupling": -4.9, "r²SCAN+rVV10 in VASP": -4.91}, "above_the_valence_band_eV": {"HSE06": 1.29, "screened hybrid": 1.54, "r²SCAN+rVV10": 1.08, "rev-vdW-DF2": 0.82, "r²SCAN+rVV10 with spin–orbit coupling": 0.93}, "below_the_conduction_band_eV": {"HSE06": -0.08, "screened hybrid": 0.28, "r²SCAN+rVV10": -0.24, "rev-vdW-DF2": -0.36, "r²SCAN+rVV10 with spin–orbit coupling": -0.24}}], "agreement_of_the_methods": "HSE06, r²SCAN+rVV10 and rev-vdW-DF2 agree on the sign of the formation energy from the elements, and span 0.87 eV, or 15% of the largest. HSE06, screened hybrid, r²SCAN+rVV10 and rev-vdW-DF2 agree on its charge at mid-gap. From the vacuum, the 4 functionals' (+2/0) levels span 0.11 eV, or 9% of HSE06's gap. From the vacuum, the 3 functionals' (0/-1) levels span 0.08 eV, or 7% of HSE06's gap. From the vacuum, the 3 functionals' (-1/-2) levels span 0.04 eV, or 3% of HSE06's gap. From the vacuum, the 4 functionals' (0/-2) levels span 0.06 eV, or 5% of HSE06's gap.", "states": [{"charge": 2, "method": "HSE06", "net_spin_μB": 0, "structure": "One Se lies 0.31 Å along the normal and 0.13 Å sideways from a site of Zr, with 4 Se at 2.37, 2.45, 2.49 and 2.83 Å. From it, that site's other neighbours are 2 Se at 2.89 and 3.67 Å. Of the host's atoms, these have drawn together: Se–Se from 3.79 to 2.38 Å. Of the host's atoms, these have drawn apart: Se–Zr from 2.69 to 3.74 Å. The sheet bends by 0.3 Å across the cell.", "Bader_charges_e": ["Se +0.38"], "one_electron_levels_in_the_gap_eV": {"HSE06": [], "r²SCAN+rVV10 with spin–orbit coupling": []}, "charge_correction_eV": 1.64, "nearest_atoms": ["Se 0.00 0.00 -0.17", "Se 1.80 1.04 -1.31", "Se -1.88 0.99 -1.38", "Se 0.01 -2.10 -1.50", "Se -0.15 2.06 1.76", "Se 1.79 -1.28 1.70", "Se -2.55 -1.76 1.79", "Zr 1.75 3.26 0.43", "Zr 3.74 -0.18 0.38", "Zr -1.95 -3.43 -0.28", "Zr -1.97 3.26 0.27", "Zr 1.90 -3.40 0.16", "Zr -4.06 -0.07 0.01"]}, {"charge": 0, "method": "HSE06", "net_spin_μB": 0, "structure": "One Se lies 0.34 Å along the normal from a site of Zr, with 3 Se at 2.45 Å. From it, that site's other neighbours are 3 Se at 2.92 Å. The sheet bends by 0.2 Å across the cell.", "Bader_charges_e": ["Se +0.41"], "one_electron_levels_in_the_gap_eV": {"HSE06": [], "r²SCAN+rVV10 with spin–orbit coupling": []}, "nearest_atoms": ["Se 0.00 0.00 0.14", "Se 1.85 -1.07 1.34", "Se 0.00 2.14 1.34", "Se -1.85 -1.07 1.34", "Se 1.92 1.11 -1.75", "Se 0.00 -2.22 -1.75", "Se -1.93 1.11 -1.75", "Zr -3.81 0.06 -0.31", "Zr -1.96 3.27 -0.31", "Zr -1.86 -3.33 -0.30", "Zr 1.85 -3.33 -0.30", "Zr 1.96 3.27 -0.30", "Zr 3.81 0.06 -0.31"]}, {"charge": -1, "method": "HSE06", "net_spin_μB": 1, "structure": "One Se lies 0.48 Å along the normal and 0.19 Å sideways from a site of Zr, with 2 Se at 2.40 Å. From it, that site's other neighbours are 4 Se at 2.90, 3.01 (×2) and 3.25 Å. The sheet bends by 0.2 Å across the cell.", "largest_moments_μB": ["Se 0.39", "Se 0.23", "Se 0.14"], "Bader_charges_e": ["Se +0.27"], "one_electron_levels_in_the_gap_eV": {"HSE06": ["0.46: up, filled, 85% on Se, 15% on Zr"], "r²SCAN+rVV10 with spin–orbit coupling": ["0.54: filled"]}, "charge_correction_eV": 0.41, "nearest_atoms": ["Se 0.00 0.00 -0.34", "Se 0.03 -2.15 -1.41", "Se -1.85 1.11 -1.41", "Se 2.11 -0.96 1.57", "Se 0.22 2.31 1.57", "Se 2.25 1.30 -1.62", "Se -1.95 -1.12 2.00", "Zr -1.83 -3.17 0.44", "Zr -3.66 0.01 0.44", "Zr -1.65 3.38 0.20", "Zr 2.10 -3.12 0.20", "Zr 3.93 0.11 0.03", "Zr 2.06 3.35 0.03"]}, {"charge": -2, "method": "HSE06", "net_spin_μB": 0, "structure": "One Se lies 0.43 Å along the normal and 0.70 Å sideways from a site of Zr, with 2 Se at 2.36 and 2.43 Å and 2 Zr at 2.92 and 3.45 Å. From it, that site's other neighbours are 4 Se at 3.10, 3.32, 3.35 and 3.42 Å. The sheet bends by 0.2 Å across the cell.", "Bader_charges_e": ["Se +0.02"], "one_electron_levels_in_the_gap_eV": {"HSE06": ["0.09: filled, 87% on Se, 13% on Zr"], "r²SCAN+rVV10 with spin–orbit coupling": []}, "charge_correction_eV": 1.66, "nearest_atoms": ["Se 0.00 0.00 -0.33", "Se -1.44 1.31 -1.67", "Se 0.45 -2.16 -1.36", "Se 2.58 -0.86 1.56", "Se 0.70 2.42 1.48", "Se 2.75 1.35 -1.68", "Zr -2.84 0.08 0.33", "Se -1.71 -1.29 2.32", "Zr -1.29 -3.07 0.57", "Zr 4.36 0.20 -0.05", "Zr -1.12 3.50 0.10", "Zr 2.57 -3.01 0.25", "Zr 2.56 3.38 -0.13", "Se -3.05 -2.08 -1.24"], "next_states_found": [{"higher_by_eV": {"HSE06": 0.01}, "net_spin_μB": 0, "structure": "One Se lies 0.44 Å along the normal and 0.69 Å sideways from a site of Zr, with 2 Se at 2.38 and 2.40 Å and 2 Zr at 3.08 and 3.19 Å. From it, that site's other neighbours are 4 Se at 3.19, 3.22, 3.34 and 3.49 Å. The sheet bends by 0.2 Å across the cell."}]}], "lowest_neutral_shapes_of_the_search": [{"method": "r²SCAN+rVV10, roughly, in the small cell", "above_the_lowest_eV": 0.0, "net_spin_μB": 0, "structure": "One Se lies 0.34 Å along the normal from a site of Zr, with 6 Se at 2.48 (×2), 2.50 and 2.88 (×3) Å."}, {"method": "r²SCAN+rVV10, roughly, in the small cell", "above_the_lowest_eV": 1.2, "net_spin_μB": 0, "structure": "One Se lies 0.51 Å outwards and 1.20 Å sideways from a site of Se, with 1 Se at 2.38 Å and 2 Zr at 2.62 and 2.93 Å. One Se lies 0.26 Å along the normal and 0.67 Å sideways from a site of Zr, with 2 Se at 2.42 Å and 2 Zr at 3.07 and 3.31 Å. From it, that site's other neighbours are 3 Se at 3.15, 3.18 and 3.36 Å. Those two sites are 2.69 Å apart. Of the host's atoms, these have drawn apart: Se–Zr from 2.69 to 3.32 Å."}, {"method": "r²SCAN+rVV10, roughly, in the small cell", "above_the_lowest_eV": 1.75, "net_spin_μB": 0, "structure": "One Se lies 0.72 Å along the normal and 1.13 Å sideways from a site of Zr, with 2 Se at 2.40 and 2.47 Å and 2 Zr at 2.71 and 3.12 Å. From it, that site's other neighbours are 4 Se at 3.06, 3.14, 3.20 and 3.66 Å. Of the host's atoms, these have drawn together: Se–Se from 3.82 to 2.41 Å."}, {"method": "r²SCAN+rVV10, roughly, in the small cell", "above_the_lowest_eV": 1.98, "net_spin_μB": 0, "structure": "One Se lies 0.32 Å along the normal and 1.28 Å sideways from a site of Zr, with 2 Se at 2.35 and 2.45 Å and 2 Zr at 2.89 and 2.92 Å. From it, that site's other neighbours are 4 Se at 3.20, 3.64 and 3.71 (×2) Å. Of the host's atoms, these have drawn together: Se–Se from 3.79 to 2.38 Å. Of the host's atoms, these have drawn apart: Se–Zr from 2.69 to 3.61 Å and Se–Zr from 2.69 to 4.01 Å. The sheet bends by 0.3 Å across the cell."}], "run_times": ["r²SCAN+rVV10 single point in our DFT code (36 atoms): 15 s on 4 vCPUs (AMD EPYC).", "r²SCAN+rVV10 rough relaxations of the search, up to eight in turn, in our DFT code, 16 runs (36 atoms): 40 to 945 s each on 4 vCPUs (AMD EPYC, Intel Xeon).", "relaxations with a learned potential, and not DFT (36 atoms): 5 s on one shared H100.", "relaxations with the learned potential PET-MAD, and not DFT (36 atoms): 54 s on 16 vCPUs (Intel Xeon).", "r²SCAN+rVV10 single point in our DFT code, 6 runs (108 atoms): 42 to 159 s each on 16 vCPUs (AMD EPYC, Intel Xeon).", "r²SCAN+rVV10 relaxation in our DFT code, 17 runs (108 atoms): 130 to 861 s each on 16 vCPUs (AMD EPYC, AMD EPYC 9755, Intel Xeon).", "HSE06 single point in our DFT code (108 atoms): 16 s on one H200.", "HSE06 relaxation in our DFT code, 7 runs (108 atoms): 274 to 3,924 s each on 16 vCPUs (AMD EPYC, AMD EPYC 9755, Intel Xeon).", "HSE06 relaxation in our DFT code, 4 runs (108 atoms): 14 to 24 s each on one H200.", "HSE06 search for a lower electronic state in our DFT code (108 atoms): 1,051 s on 32 vCPUs (Intel Xeon).", "r²SCAN+rVV10 search for a lower electronic state in our DFT code, 5 runs (108 atoms): 280 to 822 s each on 16 vCPUs (AMD EPYC, Intel Xeon).", "screened hybrid single point in our DFT code (108 atoms): 32 s on one H200.", "screened hybrid single point with a search for a lower electronic state in our DFT code, 2 runs (108 atoms): 1,707 to 1,820 s each on 32 vCPUs (AMD EPYC).", "rev-vdW-DF2 single point in our DFT code (108 atoms): 57 s on 16 vCPUs (AMD EPYC).", "rev-vdW-DF2 relaxation with a search for a lower electronic state in our DFT code, 4 runs (108 atoms): 91 to 581 s each on 16 vCPUs (AMD EPYC, Intel Xeon).", "r²SCAN+rVV10 spin–orbit single point in our DFT code (108 atoms): 15 s on one H200.", "r²SCAN+rVV10 spin–orbit single point with a search for a lower electronic state in our DFT code, 2 runs (108 atoms): 332 to 333 s each on 32 vCPUs (AMD EPYC).", "HSE06 search for a lower electronic state in our DFT code, 2 runs (108 atoms): 40 to 51 s each on one H200.", "screened hybrid single point with a search for a lower electronic state in our DFT code, 2 runs (108 atoms): 53 to 113 s each on one H200.", "r²SCAN+rVV10 spin–orbit single point with a search for a lower electronic state in our DFT code, 2 runs (108 atoms): 23 to 44 s each on one H200.", "HSE06 search for a lower electronic state in our DFT code, in which at least one calculation stopped for want of memory, 2 runs (108 atoms): 1,253 to 3,060 s each on 16 vCPUs (AMD EPYC, Intel Xeon).", "HSE06 search for a lower electronic state in our DFT code, 2 runs (108 atoms): 713 to 1,395 s each on 60 vCPUs (AMD EPYC, Intel Xeon)."]}